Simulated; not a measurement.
{"material": "amorphous La₃₈Zr₂₅Al₁₉Hf₁₈ oxynitride with 34% N", "family": "amorphous high-κ oxides", "design": {"base": "La", "second": "Zr", "second_percent": 25, "third": "Hf", "third_percent": 18, "fourth": "Al", "fourth_percent": 19, "nitrogen": 34}, "nominal_atomic_percent": {"Al": 7.71, "Hf": 7.3, "La": 15.41, "N": 20.21, "O": 39.23, "Zr": 10.14}, "method": "One cell of this glass, which learned potentials quenched from the melt and DFT then relaxed. One cell's values scatter about the glass's. Springs kept the hot anions from pairing. So fast a quench leaves more disorder than a real glass has, and the composition may really crystallise or unmix. VASP then calculated the cells in r²SCAN+rVV10 at one k-point, without spin. A cell counts as relaxed if no force is over 0.15 eV/Å. A learned potential proposes how the ions follow a strain or a field, and directions in which it slides are pinned. That can leave one cell's modulus a fifth too high. The moduli are Voigt's averages, an upper bound. Neighbours are counted within 1.32 times the cation's usual distance to its three nearest anions, and their means are over the cations. The mean bond length averages each kind of bond's median. The formation energy is from the elements' crystals and molecules, whose runs had their own cutoff and k-meshes, with no correction. The electrons' responses are plain r²SCAN's. The spectrum is of independent electrons on a finer mesh, with the empty bands raised by HSE06's shift. Tauc's line is fitted where α is 30,000 to 200,000 per cm, and no gap is given where it ends well below the cells' lowest transitions. The index is at 633 nm, from ε∞ in a finite field, with that spectrum's dispersion.", "check_against_measurements": {"summary": "Against measurements on dense films and bulk glasses of oxides and oxynitrides, this method's mean error, and its root-mean-square error in a change, were: density 1% low and 5% (45 cases); Young's modulus 18% low and 21% (29 cases); index 1% high and 3% (34 cases); dielectric constant κ 3% low and 37% (76 cases); Tauc gap 13% low and 23% (31 cases, and 1 with no value). Over amorphous materials of all sorts, they were 1% high and 2% for 50 bond lengths, and 1% high and 13% for 53 coordination numbers. No formation energy or thermal conductivity was compared.", "properties": {"density": {"bar": "met", "least_change_taken_as_resolved": "12%"}, "Young's modulus": {"bar": "missed, with an error in a change of 21% (23% among films), against a bar of 11% and 64% for predicting no change", "least_change_taken_as_resolved": "26%"}, "refractive index": {"bar": "missed, with an error in a change of 4.1% among films, against a bar of 3.5% and 19% for predicting no change", "least_change_taken_as_resolved": "7%"}, "dielectric constant κ": {"bar": "missed, with an error in a change of 37% (45% among films), against a bar of 15% and 90% for predicting no change", "least_change_taken_as_resolved": "57%"}, "Tauc gap": {"bar": "missed, with an error in a change of 23%, against a bar of 9% and 39% for predicting no change", "least_change_taken_as_resolved": "26%"}, "mean bond length": {"bar": "missed, with an error in a change of 2.7% among films, against a bar of 2% and 22% for predicting no change", "least_change_taken_as_resolved": "4%"}, "mean coordination number": {"bar": "missed, with an error in a change of 13% (15% among films), against a bar of 10% and 69% for predicting no change", "least_change_taken_as_resolved": "17%"}}}, "known_limit": "In the comparison with measurements, five of nine films with much La or Zr had a calculated κ of 1.6 to 1.8 times the measured one, though two of LaLuO₃ had a third too little. So a rise in κ that comes from adding either may not be real.", "atoms_in_the_cell": {"Al": 8, "Hf": 7, "La": 16, "N": 20, "O": 40, "Zr": 10}, "density_g_per_cm3": 6.006, "youngs_modulus_gpa": 86.743, "mean_coordination": 5.463, "mean_bond_length_angstrom": 2.254, "formation_energy_ev_per_atom": -2.865, "static_dielectric_constant": 19.757, "refractive_index": 2.236, "tauc_gap_ev": 3.608, "bulk_modulus_gpa": 85.85, "shear_modulus_gpa": 32.571, "electronic_dielectric_constant": 4.744, "hse06_gap_between_levels_at_gamma_ev": 3.359, "failures": [], "structure_from_the_learned_potential": {"cubic_cell_side_angstrom": 11.512, "positions_angstrom": {"Al": [[0.707, 1.93, 11.188], [2.789, 10.241, 6.092], [5.309, 5.84, 10.755], [10.722, 6.275, 4.724], [3.246, 2.661, 1.295], [6.613, 8.951, 10.511], [10.211, 6.333, 10.615], [4.34, 5.498, 8.252]], "Hf": [[5.867, 2.566, 6.662], [2.42, 7.126, 5.933], [4.759, 10.942, 9.263], [8.213, 11.138, 11.124], [3.087, 3.798, 5.826], [9.34, 5.046, 2.001], [3.767, 1.231, 3.704]], "La": [[5.563, 8.508, 6.906], [7.608, 6.409, 4.948], [9.12, 8.501, 8.539], [9.705, 1.239, 2.387], [1.012, 7.258, 2.317], [1.621, 8.38, 8.809], [11.327, 4.667, 7.771], [11.242, 9.525, 11.479], [9.272, 3.016, 10.246], [4.327, 5.276, 2.727], [9.111, 2.993, 5.575], [8.748, 8.552, 2.135], [10.93, 9.539, 4.993], [7.363, 10.784, 4.64], [1.703, 4.928, 11.135], [4.709, 2.861, 9.909]], "N": [[11.308, 2.751, 1.103], [3.162, 5.548, 4.893], [11.114, 5.255, 3.168], [5.047, 11.195, 3.711], [0.861, 0.112, 10.864], [11.025, 2.207, 4.139], [4.919, 2.144, 2.057], [7.402, 1.269, 6.171], [8.437, 9.083, 10.849], [6.306, 8.463, 4.465], [9.855, 5.252, 5.963], [8.984, 0.488, 9.395], [2.464, 4.274, 1.854], [4.291, 3.779, 7.539], [6.46, 9.872, 8.772], [7.496, 7.114, 7.187], [5.466, 7.631, 11.038], [3.84, 7.064, 7.486], [11.056, 0.682, 6.81], [5.352, 4.602, 0.59]], "O": [[7.533, 1.087, 1.121], [3.689, 5.292, 9.919], [1.449, 9.222, 6.596], [4.184, 0.682, 10.808], [6.177, 10.629, 11.169], [11.067, 4.856, 10.219], [4.295, 10.047, 1.422], [3.502, 8.895, 5.094], [7.05, 10.159, 2.225], [0.677, 7.355, 4.7], [1.326, 3.239, 6.639], [5.675, 1.151, 8.325], [11.491, 2.283, 9.581], [9.562, 7.711, 4.548], [2.125, 7.144, 11.476], [9.07, 3.633, 8.075], [8.31, 3.393, 2.841], [9.451, 10.789, 3.798], [9.756, 11.033, 0.826], [2.529, 1.087, 1.95], [8.423, 4.367, 0.368], [4.636, 2.493, 5.112], [3.354, 9.72, 10.251], [3.839, 10.488, 7.485], [6.839, 2.608, 10.648], [1.131, 6.515, 7.396], [11.157, 7.607, 9.879], [1.821, 9.502, 1.028], [2.445, 2.619, 11.177], [2.262, 2.698, 4.229], [3.759, 7.535, 2.336], [6.005, 5.317, 9.142], [11.052, 8.881, 2.486], [11.224, 9.906, 8.887], [2.355, 0.128, 5.095], [6.988, 4.196, 6.307], [8.458, 10.119, 6.747], [8.876, 6.22, 9.476], [8.013, 6.332, 2.61], [10.21, 6.646, 0.836]], "Zr": [[11.036, 0.378, 8.786], [7.626, 0.067, 7.855], [3.705, 8.341, 0.352], [4.73, 9.117, 3.445], [0.683, 3.51, 2.863], [5.739, 0.031, 1.566], [6.79, 3.207, 1.071], [7.748, 5.35, 8.05], [2.579, 11.229, 0.31], [0.804, 1.564, 5.534]]}}, "structure_relaxed_by_dft": {"cubic_cell_side_angstrom": 11.513, "positions_angstrom": {"Al": [[0.701, 1.918, 11.18], [2.796, 10.253, 6.155], [5.236, 5.862, 10.73], [10.714, 6.33, 4.748], [3.268, 2.694, 1.291], [6.609, 8.957, 10.564], [10.175, 6.255, 10.616], [4.282, 5.532, 8.233]], "Hf": [[5.88, 2.546, 6.659], [2.389, 7.147, 5.937], [4.803, 10.945, 9.291], [8.252, 11.149, 11.164], [3.081, 3.787, 5.815], [9.373, 4.952, 2.054], [3.808, 1.235, 3.697]], "La": [[5.541, 8.512, 6.91], [7.633, 6.425, 4.96], [9.048, 8.472, 8.655], [9.697, 1.179, 2.411], [0.968, 7.284, 2.367], [1.634, 8.287, 8.854], [11.292, 4.641, 7.766], [11.284, 9.512, 11.451], [9.242, 2.953, 10.226], [4.338, 5.313, 2.749], [9.096, 3.047, 5.457], [8.7, 8.447, 2.13], [10.753, 9.68, 5.534], [7.403, 10.764, 4.593], [1.634, 4.954, 11.177], [4.588, 2.882, 9.836]], "N": [[11.329, 2.752, 1.127], [3.151, 5.556, 4.913], [11.131, 5.253, 3.231], [5.125, 11.201, 3.639], [0.949, 0.105, 10.758], [11.068, 2.182, 4.164], [4.961, 2.139, 2.023], [7.427, 1.256, 6.156], [8.44, 9.071, 10.982], [6.292, 8.492, 4.332], [9.829, 5.298, 5.979], [8.983, 0.427, 9.358], [2.463, 4.297, 1.885], [4.288, 3.793, 7.515], [6.507, 9.833, 8.782], [7.454, 7.119, 7.212], [5.437, 7.644, 11.064], [3.793, 7.132, 7.521], [11.227, 0.453, 6.789], [5.241, 4.617, 0.554]], "O": [[7.566, 1.233, 0.918], [3.593, 5.334, 9.892], [1.481, 9.221, 6.678], [4.209, 0.706, 10.793], [6.179, 10.649, 11.154], [11.036, 4.798, 10.166], [4.409, 10.008, 1.423], [3.506, 8.91, 5.159], [7.422, 10.512, 2.137], [0.649, 7.422, 4.742], [1.32, 3.205, 6.65], [5.675, 1.129, 8.306], [11.459, 2.245, 9.58], [9.534, 7.722, 4.509], [2.041, 7.215, 11.438], [9.035, 3.647, 8.082], [8.418, 3.342, 3.024], [9.61, 10.857, 3.992], [9.937, 11.263, 0.631], [2.575, 1.102, 1.941], [8.451, 4.238, 0.433], [4.652, 2.495, 5.106], [3.376, 9.723, 10.267], [3.881, 10.503, 7.517], [6.749, 2.759, 10.502], [1.126, 6.477, 7.398], [11.091, 7.545, 9.875], [1.868, 9.566, 1.078], [2.428, 2.646, 11.182], [2.29, 2.674, 4.216], [3.661, 7.534, 2.347], [5.921, 5.369, 9.121], [10.923, 8.811, 2.156], [11.16, 9.826, 8.817], [2.453, 0.118, 5.098], [6.968, 4.203, 6.306], [8.537, 10.077, 6.733], [8.78, 6.177, 9.55], [7.991, 6.221, 2.615], [10.241, 6.449, 0.836]], "Zr": [[11.08, 0.318, 8.792], [7.636, 0.034, 7.837], [3.671, 8.351, 0.366], [4.626, 9.136, 3.459], [0.695, 3.504, 2.882], [5.799, 0.072, 1.549], [6.713, 3.244, 0.937], [7.69, 5.335, 8.069], [2.608, 11.262, 0.293], [0.863, 1.525, 5.524]]}}, "run_times": ["melt and quench on the learned potential PET-MAD-S 1.6 (with VASP's single points, to correct its pressure), 6 runs (99 to 101 atoms): 7,372 to 10,157 s each on 4 vCPUs (AMD EPYC).", "r²SCAN+rVV10 relaxation in VASP, 6 runs (99 to 101 atoms): 615 to 2,028 s each on 16 vCPUs (AMD EPYC, Intel Xeon).", "r²SCAN response to a field in VASP, 4 runs (99 to 101 atoms): 3,178 to 3,756 s each on 16 vCPUs (AMD EPYC).", "r²SCAN+rVV10 force constants in VASP, 4 runs (99 to 101 atoms): 807 to 1,447 s each on 16 vCPUs (AMD EPYC, Intel Xeon).", "r²SCAN+rVV10 elastic constants in VASP, 6 runs (99 to 101 atoms): 1,488 to 4,738 s each on 16 vCPUs (AMD EPYC, Intel Xeon).", "HSE06 levels in VASP, 4 runs (99 to 101 atoms): 368 to 746 s each on 16 vCPUs (AMD EPYC, Intel Xeon).", "r²SCAN optical spectrum in VASP, 4 runs (99 to 101 atoms): 887 to 1,207 s each on 16 vCPUs (AMD EPYC, Intel Xeon)."]}